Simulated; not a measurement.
{"formula": "Mo2Ni3Ge", "space_group": "P6_3/mmc", "property": "Bader charges", "method": {"name": "r²SCAN, with Bader's analysis of the density", "program": "our DFT code", "known_error": "In our tests on over 100 crystals, our DFT code's and VASP's mean charges of an element differed by 0.01 e in the median, and by about 0.3 e at most, in perchlorates, where our DFT code's match a calculation with all the electrons."}, "notes": ["A Bader charge is not an oxidation state: in a salt it's usually smaller, and in an alloy it also counts how the atoms share the space.", "Our own script averages the atoms' charges, and gives any maximum of the density on a bond between two like atoms of a non-metal or metalloid to those atoms.", "Electrons between the atoms, as in an electride, count as an atom's unless the density has a maximum there."], "caution": "The crystal's structure or ground state is in some doubt; see the notes after the results.", "values": {"mean_charges_e": {"Mo": 0.58, "Ni": -0.33, "Ge": -0.15}, "mean_basin_volumes_Å3": {"Mo": 14.4, "Ni": 11.0, "Ge": 12.8}}, "structure": {"cell": {"a": 4.771, "c": 7.563}, "sites": [["Mo", "4f", "1/3", "2/3", 0.0678], ["Ni", "6h", 0.8284, 0.6568, 0.25], ["Ge", "2a", 0, 0, 0]], "relaxed_in": "r²SCAN", "starting_structure": "a calculated one, made by putting other elements into a structure from the Materials Project or the Crystallography Open Database and relaxing it with the learned potential PET-OMat"}, "ground_state": {"method": "r²SCAN", "program": "our DFT code", "energy_above_hull_meV_per_atom": 0, "magnetic_order": "antiferromagnetic", "kind_of_order_is_decided_in_this_method": false}, "notes_on_the_results": {"notes": ["The remaining notes are on the crystal's structure and ground state.", "The magnetic order is undecided, since the lowest states are too close to rank with confidence. DFT often gives a metal weak moments that the real one lacks, so this one's may not be real."]}, "run_times": {"this_property": ["Our DFT code, r²SCAN single point with Bader charges (24 atoms, 484 k-points, spin-polarised): 66 s on 16 vCPUs (AMD EPYC)."]}}